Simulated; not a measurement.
{"formula": "C6H3Li2N3O7", "space_group": "P2_1", "property": "lattice thermal conductivity", "of": {"temperature_K": 600}, "method": {"name": "the phonons' Boltzmann equation with three-phonon, four-phonon and isotope scattering, and wave-like tunnelling between branches, on forces from r²SCAN+rVV10", "program": "The DFT code, phono3py 4.13 and FourPhonon 1.3, with our own scripts for the force constants", "known_error": "In our tests near 300 K, some in PBEsol, crystals that were too anharmonic for this method or had imaginary modes came out at 0.3 to 4 times the measured value."}, "notes": ["An element's sites are numbered in the order in which the structure lists them.", "Wavevectors q are in the reciprocal axes of the conventional cell.", "The remaining notes are on the crystal's structure and ground state.", "The gap in r²SCAN+rVV10 is typically 20 to 30% too narrow, by our tests."], "caution": "Some of these results are doubtful; see the notes after them.", "structure": {"cell": {"a": 4.637, "b": 15.447, "c": 5.984, "beta": 96.22}, "sites": [["Li", "2a", 0.1692, 0, 0.3032], ["Li", "2a", 0.2663, 0.9301, 0.8617], ["C", "2a", -0.0008, 0.261, 0.0615], ["C", "2a", 0.1037, 0.1764, 0.1024], ["C", "2a", 0.0597, 0.3234, 0.8754], ["C", "2a", 0.1444, 0.6689, 0.5857], ["C", "2a", 0.2541, 0.7518, 0.6304], ["C", "2a", 0.2954, 0.1227, 0.9631], ["O", "2a", 0.0812, 0.8911, 0.1407], ["O", "2a", -0.0097, 0.4705, 0.4049], ["O", "2a", 0.3112, 0.0446, 1.0066], ["O", "2a", 0.2507, 0.3038, 0.744], ["O", "2a", 0.4282, 0.1602, 0.8147], ["O", "2a", 0.3659, 0.4154, 0.2729], ["O", "2a", 0.4146, 0.491, 0.5815], ["N", "2a", -0.0278, 0.6321, 0.7203], ["N", "2a", 0.1824, 0.7961, 0.8049], ["N", "2a", 0.2616, 0.4588, 0.4197], ["H", "2a", 0.2006, 0.6321, 0.4426], ["H", "2a", 0.3428, 0.2367, 0.7814], ["H", "2a", 0.4002, 0.7832, 0.5257]], "relaxed_in": "r²SCAN+rVV10", "starting_structure": "a measured one from the Crystallography Open Database"}, "values": {"conductivity_W_per_m_K": null}, "ground_state": {"method": "r²SCAN+rVV10", "program": "dft", "energy_above_hull_meV_per_atom": 351, "magnetic_order": "none"}, "notes_on_the_results": {"notes": ["The conductivity isn't settled, since at 600 K the calculated widths of its phonons are on average 48.6% of their frequencies, counting none as over 100%, and we trust this perturbation theory only up to 8%. Without four-phonon scattering, whose calculated rates are unsure once they are so high, the mean width would be 9.8%. The fitted force constants give no imaginary phonon.", "The solution itself came to 2.10 W/(m K), as a mean over directions. That and the figures below may be far off, and count as no values. In our tests, crystals that were too anharmonic mostly came out at 0.4 to 0.9 times their measured conductivities, but CuI at 4 times. The force constants were fitted to the forces in 142 randomly displaced supercells, with Born charges found by perturbation theory with r²SCAN.", "By direction, the solution came to 1.77 W/(m K) along a, 2.47 along b and 2.27 along c, and its principal values are 0.96, 2.47 and 2.89. The lowest lies 34° from the normal to b and c.", "The heat capacity is 2.97 MJ/(m³ K). In displacements as large as classical thermal motion's, the cubic forces are 18% of the harmonic ones. The strongest bonds set that figure, which says little of a loosely held atom. Over all the modes, most of which carry little heat, the phonons' widths are on average 48.6% of their frequencies, and would be 9.8% without four-phonon scattering. Four-phonon collisions make 72% of the scattering of those that carry the heat.", "Half of the heat is carried by phonons below 42 cm⁻¹, and nine tenths below 395, in a spectrum that reaches 3196 and whose widest gap runs from 1775 to 3166. Half is carried by free paths of over 0.48 nm, in modes that hold 0.62% of the heat capacity. Half is carried by phonons that are faster than 1.9 km/s, and half by those that live longer than 0.25 ps. These medians follow whichever modes still carry the heat, so more scattering can raise them. Those figures are of the mean over directions. In the worst one, half of the heat is carried by modes that hold 0.27% of the heat capacity, and the carriers' velocities have a median component that way of 1.3 km/s, and their lifetimes a median of 0.45 ps. In the best, those are 0.37%, 1.4 km/s and 0.25 ps.", "By frequency, in steps of 50 cm⁻¹ from zero, the shares of the heat are 62, 14, 4, 3, 2, 0, 3, 3, 3 and 3%, with 4% above 500. By branch, counted from the lowest at each wavevector, the first 6 carry 23, 24, 12, 6, 4 and 2%, and the other 120 together 29%.", "These are the 8 modes with the largest shares of the heat on this mesh of 105 wavevectors, each with its number of equivalent wavevectors, its frequency, speed and lifetime, and their joint share: branch 2 at q = (1/7, 0, 0), ×2, 28 cm⁻¹, 2.6 km/s, 1.0 ps, 5.8%; branch 3 at q = (1/7, 0, 0), ×2, 41 cm⁻¹, 3.5 km/s, 0.45 ps, 4.7%; branch 2 at q = (0, 0, 1/5), ×2, 28 cm⁻¹, 2.6 km/s, 0.60 ps, 4.0%; branch 1 at q = (1/7, 1/3, 0), ×4, 26 cm⁻¹, 2.2 km/s, 0.60 ps, 3.9%; branch 1 at q = (1/7, 0, 0), ×2, 13 cm⁻¹, 1.6 km/s, 1.6 ps, 3.9%; branch 2 at q = (0, 1/3, 0), ×2, 17 cm⁻¹, 2.4 km/s, 1.1 ps, 3.4%; branch 1 at q = (0, 1/3, 1/5), ×4, 25 cm⁻¹, 2.1 km/s, 0.48 ps, 3.4%; branch 3 at q = (0, 1/3, 1/5), ×4, 42 cm⁻¹, 1.9 km/s, 0.54 ps, 3.1%. The modes nearest Γ also stand for the longer waves that the mesh misses, so their shares, and those of the lowest frequencies, depend on the mesh. The four-phonon rates are sampled at random, so the lifetime and share of a mode that is scattered mostly that way can be far off.", "It would be 12% higher without four-phonon scattering, the same with one isotope of each element, and the same by relaxation times, which treat every collision as resisting the flow. Tunnelling between modes gives 98% of it, or 2.1 W/(m K), which is left out of the shares of the heat above. In grains of 100 nm, whose walls scatter every phonon, it is 2.10 W/(m K), or 100% as much. That includes 2.1 W/(m K) of tunnelling, which was calculated again with the walls' scattering added to the modes' widths. Of the heat in those grains, tunnelling aside, half is carried below 42 cm⁻¹ and nine tenths below 396, and the lowest three branches carry 58%. With tunnelling, the conductivity within such a grain is 1.77 W/(m K) along a, 2.47 along b and 2.27 along c. Tunnelling isn't calculated again for the mean values without four-phonon scattering and with one isotope of each element, but is held at 2.1 W/(m K).", "By the fitted force constants, the lowest optical mode at Γ is 34 cm⁻¹, with 55% of its kinetic energy on O (14% on O4 and 11% on O6), 25% on C and 15% on N; and the lowest mode of the waves that double the cell, at q = (0, 1/2, 0), is 15 cm⁻¹, with 51% of its kinetic energy on O, 25% on C and 17% on N. Under 40 cm⁻¹ the fit can be off by tens of cm⁻¹, and can hide a weak instability. A mode can be low because its atoms are heavy, so these shares needn't show which atom is held most loosely.", "At 600 K its phonons are strongly damped. Heat then also shifts their frequencies, which is left out, and can change the value by a third or more. The widths and the four-phonon share may be too high, and the conductivity too low, since the crystal has stiff bonds, with phonons up to 3196 cm⁻¹, and where such bonds swing, as in a molecular ion, this method can overstate four-phonon scattering. Hydrogen's zero-point motion is large, and its effect on the force constants is left out. In our test, r²SCAN gave LiH 1.5 times its measured conductivity, and NaH 3 times a pressed pellet's.", "In its harmonic spectrum, by frozen waves, a mode at Γ or on the zone's boundary is too soft, beside the calculation's noise, to be sure of its frequency or that it's real.", "The remaining notes are on the crystal's structure and ground state.", "Its volume ends 5% smaller than in the measured structure from which it began."]}, "run_times": {"this_property": ["Drawing of randomly displaced supercells: 14 s on 4 vCPUs (AMD EPYC).", "r²SCAN+rVV10 single point, 146 runs: from 6 s (168 atoms, 2 k-points) to 47 s (210 atoms, 4 k-points) on 16 vCPUs, summing to 43 min.", "r²SCAN DFPT permittivity and Born charges with their ground state (42 atoms, 20 k-points, further k-points of its own for the field's response): 18 s on 16 vCPUs (Intel Xeon).", "phono3py and FourPhonon, phonon Boltzmann transport with three-phonon scattering and randomly sampled four-phonon processes, after a fit of force constants to given forces (42 atoms, 105 three-phonon q-points): 72 min on 16 vCPUs (Intel Xeon).", "Together these used 31 vCPU-hours."]}}